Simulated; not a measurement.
{"formula": "Cs2ZrF6", "space_group": "P-3m1", "property": "point defect", "of": {"defect": "F vacancy"}, "method": {"name": "r²SCAN supercell at one k-point, searched from several starting structures in PBEsol, corrected for its size, and set against HSE06's band edges", "program": "VASP 6.6.1, with our DFT code for the band edges and the permittivity, and pydefect 0.10.1 for the correction", "known_error": "Seven anion vacancies' levels were 0.6 eV from measured ones on average; formation energies were 0.5 eV off for Schottky and Frenkel pairs, nearly all in halides, and a like calculation of neutral oxygen vacancies was 0.8 eV off."}, "notes": ["Charges from +1 to −1 were calculated, in a supercell of 54 atoms whose images lie 10.0 Å apart. There, at one mean-value k-point, away from Γ, VASP relaxed five defect structures with PBEsol, and then, with r²SCAN, the best at each charge that the defect held. A relaxation stops, often at its first step in the second functional, once it is predicted to gain under 4 meV more in the first or 8 meV in the second, and that gain is counted. One that runs out of steps may have up to 50 meV left. The size correction (after Kumagai and Oba) uses a static permittivity of 7.5 to 7.6 by axis.", "The remaining notes are on the crystal's structure and ground state.", "The gap of a halide in r²SCAN is typically 25 to 35% too narrow, by our tests."], "caution": "Some of these results are doubtful; see the notes after them.", "structure": {"cell": {"a": 6.4, "c": 4.977}, "sites": [["Cs", "2d", "1/3", "2/3", 0.3023], ["Zr", "1a", 0, 0, 0], ["F", "6i", 0.1521, 0.8479, 0.7771]], "relaxed_in": "r²SCAN", "starting_structure": "a measured one from the Crystallography Open Database"}, "values": {"host_band_gap_eV": 9.22, "stable_charges": [1, 0, -1], "transition_levels": [{"charges": "+1/0", "above_valence_band_eV": 7.13, "below_conduction_band_eV": 2.09}, {"charges": "0/-1", "above_valence_band_eV": 8.62, "below_conduction_band_eV": 0.6}], "formation_energy_with_fermi_level_at_valence_band_top_eV": {"+1": -5.96, "0": 1.17, "-1": 9.79}, "formation_energy_with_fermi_level_in_mid_gap_eV": -1.35, "growth_for_these_energies": {"favours_the_defect": "most", "chemical_potentials_from_elements_at_0_K_eV": {"F": -5.46}, "in_equilibrium_with": ["elemental Zr", "solid CsF from the Materials Project"]}, "opposite_growth": {"chemical_potentials_from_elements_at_0_K_eV": {"F": -1.09}, "in_equilibrium_with": ["F₂ gas at 1000 K and 1 bar"], "adds_to_formation_energy_eV": 4.37}, "unpaired_electrons": {"+1": 0, "0": 1, "-1": 0}, "capture_of_a_carrier": {"charge_before": 0, "captures": "hole", "zero_phonon_line_eV": 7.13, "relaxation_energy_eV": 1.61, "mean_phonon_energy_meV": 42, "huang_rhys_factor": 38.0, "classical_barrier_to_nonradiative_capture_eV": 4.75, "emission_peak_if_radiative_eV": 5.52, "emission_width_at_300_K_eV": 0.75}}, "ground_state": {"method": "r²SCAN", "program": "our DFT code", "energy_above_hull_meV_per_atom": 0, "magnetic_order": "none"}, "notes_on_the_results": {"notes": ["Aligned by the mean electrostatic potential, HSE06's valence-band top lies 1.06 eV below r²SCAN's, and its conduction-band bottom 0.48 eV above r²SCAN's, whose gap is 7.68 eV with the supercell's settings. Unless it is said below, a deep level stays put while those edges move, so its depth changes by that edge's shift.", "At a charge of +1, its nearest Zr (at first 2.02 Å away) moves about 0.3 Å outwards. At a charge of 0, with one unpaired electron and 85% of the atoms' spin on one Zr, its nearest Zr (at first 2.02 Å away) moves about 0.15 Å outwards. At a charge of −1, its nearest Zr (at first 2.02 Å away) moves about 0.15 Å inwards.", "At a charge of 0 the defect can capture a hole from the valence-band top, which frees 7.13 eV. The atoms then move, by 5.1 amu^½ Å in mass-weighted distance, and give 1.61 eV to phonons, so the emission peaks at 5.52 eV. Of that relaxation, 0.56 eV is the correction for the cell's size, mostly for the ions' polarisation beyond it. The motion and its forces are only those within the cell. By the forces that set off that motion, the phonons' mean energy is 42 meV, and so the Huang–Rhys factor is 38. That makes the band 0.61 eV wide at half its height in the cold, and 0.75 eV at 300 K. The two states' parabolas cross 4.7 eV up, which is the classical barrier to capture without light. Any error in HSE06's gap passes into these energies. Stiff modes rule the phonons' mean energy, so the Huang–Rhys factor is a lower bound. The hole is taken from its band's edge, though by this method it first traps itself in this crystal, by 1.92 eV, which would lower the zero-phonon line by as much. In our tests in GaN, this method's emission peaks were 0.15 to 0.9 eV too low.", "F₂ is taken as no richer than at 1000 K and 1 bar, and all else is at 0 K. With the Fermi level less than 5.96 eV above the valence-band top its energy is below zero, so it would form until it had pushed the Fermi level back.", "By this method, the last electron at a charge of −1 is bound hardly more deeply, if at all, than one that traps itself in the perfect crystal, which gains 1.42 eV with its self-interaction avoided. So it may belong or pass to the host, and that charge may not be stable. HSE06 often makes so wide a gap too narrow, by a few tenths of an eV or, in the widest, by over 2 eV, so levels may lie further from one edge or both than is given, and one just inside the true gap may be missed. The edges' error also passes into the formation energies of charged states, and of those with a shallow or localised carrier.", "The remaining notes are on the crystal's structure and ground state.", "Learned potentials relaxed some other structures of this formula and put them higher, and DFT didn't calculate them, so one may still be lower."]}, "run_times": {"this_property": ["Our DFT code, r²SCAN single point (9 atoms, 60 k-points): 10 s on 4 vCPUs (Intel Xeon).", "Our DFT code, HSE06 single point with band energies (9 atoms, 36 k-points, bands at 2 k-points): 24 s on 16 vCPUs (Intel Xeon).", "Our DFT code, r²SCAN single point with band energies (9 atoms, 150 k-points, bands at 4 k-points): 12 s on 4 vCPUs (Intel Xeon).", "Our DFT code, r²SCAN DFPT Γ-point phonons, permittivity and Born charges with their ground state (9 atoms, 60 k-points, further k-points of its own for the field's response): 15 s on 16 vCPUs (AMD EPYC).", "pydefect, finite-size charge corrections, 6 runs: 2 to 3 s each on 4 vCPUs (AMD EPYC), summing to 14 s.", "Its runs, timed or not, include those on the perfect crystal, and any on an element, but not those behind its hull of competing phases."]}}